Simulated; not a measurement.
{"formula": "V2CuAl", "space_group": "P4/mmm", "property": "optical response and colour of a metal", "method": {"name": "r²SCAN", "program": "dft", "known_error": "In our tests on 21 metals, its reflectance near 633 nm missed the measured one by 4 percentage points in the median, but by 19 to 28 in copper, TiN and AuAl₂, and in an earlier test by 38 in VN."}, "notes": ["The spectrum is that of independent particles, without local fields or spin–orbit coupling. The free electrons' damping isn't calculated, but taken as 0.1 eV. The transitions between bands are smeared by 0.1 eV, and their lifetimes, which would smooth peaks and dips, are left out.", "A reflectance is a flat surface's at normal incidence, and the colour is that of its mirror reflection in daylight. They and ε are means over polarisations. The film is free-standing and has that mean ε, and the sunlight is AM1.5G. The sphere is far smaller than the wavelength, and a value for a range is a mean over photon energy.", "r²SCAN puts the filled d bands of Cu too high, so any transitions from them begin too low, in a true metal by some tenths of an eV. These are the figures of the magnetic order that is given, and can change much with that order. The plasma energy and colour can be far off if the moments are false.", "The lowest plasmon is taken as the first energy at which ε₁ rises through zero with an ε₂ under 2, or under 5 if that zero is sharp. The strongest peak of energy loss can lie far higher. Over 8 eV ε₁ often grazes zero, so the plasmon can be many eV wide, and another zero could have counted. Its energy hasn't been tested against measurement.", "The remaining notes are on the crystal's structure and ground state.", "r²SCAN can give a metal moments that are too large, or that the real one lacks, and can choose the wrong order."], "values": {"unscreened_plasma_energy_of_free_electrons_eV": 3.5, "least_unscreened_plasma_energy_over_polarisations_eV": 2.96, "polarisation_of_plasmon_and_onset": "across c", "lowest_plasmon_eV": 17.2, "interband_onset_eV": null, "reflectance_percent": {"450 nm": 56, "550 nm": 55, "633 nm": 51, "650 nm": 50}, "permittivity_at_633_nm": {"ε1": 16, "ε2": 22}, "interband_ε2": {"0.5 eV": 41, "0.75 eV": 21, "1 eV": 22, "1.25 eV": 16, "1.5 eV": 18, "2 eV": 23, "3 eV": 20, "5 eV": 8.7}, "colour_CIELAB": {"L*": 79, "a*": -2, "b*": -1, "C*": 2}, "sunlight_absorbed_by_an_opaque_piece_percent": 47, "daylight_through_a_10_nm_film_percent": 16, "width_of_hyperbolic_range_eV": 0.0, "absorption_of_a_small_sphere_in_water_um2_per_um3": {"400 to 700 nm": 9.7, "700 to 1350 nm": 4.8}, "mean_interband_ε2_from_800_to_2500_nm": 21}, "structure": {"cell": {"a": 3.6, "c": 4.163}, "sites": [["V", "2e", 0, 0.5, 0.5], ["Cu", "1a", 0, 0, 0], ["Al", "1c", 0.5, 0.5, 0]], "relaxed_in": "r²SCAN", "starting_structure": "a calculated one from the Alexandria database"}, "ground_state": {"method": "r²SCAN", "program": "dft", "energy_above_hull_meV_per_atom": 17, "magnetic_order": "antiferromagnetic"}, "notes_on_the_results": {"notes": ["The free electrons' plasma energy is 3.50 eV (3.7 across c and 3.0 along c). The plasmon is given for light polarised across c, where the crystal conducts best. That polarisation's ε₁ first rises through zero at 0.72 eV, but with an ε₂ of 23 that is too damped to count as a plasmon. The lowest zero that is sharp, or has little loss, is the plasmon at 17.20 eV.", "Up to 8 eV, the mean ε₂ of the transitions between bands has local peaks of 28 at 2.2 eV and 9.9 at 6.3 eV. For light polarised across c, the ε₂ of the transitions between bands is already over 1 at 0.3 eV, the lowest energy that is looked at, so no onset is given. A clear window, in which it stays under 1 just above the plasmon, is looked for only where the plasmon lies under 5 eV.", "Between 0.5 and 5 eV, a small sphere of it in water absorbs with its most prominent peak at 4.35 eV, where its cross-section for each volume is 58 μm² per μm³ and ε is −0.75 + 5.5i for the polarisation that absorbs most. The sphere's plasmon needs ε₁ near −3.5 and a small ε₂.", "From 4.43 eV to 5.51 eV, ε₁ is negative for one polarisation and positive for another, and that is the widest of several such stretches. But to count as hyperbolic it has to be larger in size than ε₂ in both, and no such range is 0.05 eV wide. Within that stretch it comes nearest at 4.54 eV, where ε is −1.1 + 8.5i across c and 0.76 + 5.9i along c."]}, "run_times": {"this_property": ["r²SCAN single point with independent-particle optics (8 atoms, 784 k-points, 196-point k-mesh for the optics, 105 bands, k·p interpolation between the k-points, spin-polarised): 2.8 min on 4 vCPUs (Intel Xeon)."]}}